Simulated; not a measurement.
{"formula": "Mn2Sn", "space_group": "P6_3/mmc", "property": "altermagnetism and spin splitting", "method": {"name": "r²SCAN", "program": "dft", "known_error": "Its classing of a given order agreed with a second analysis for all 137 antiferromagnets in our tests, so it is as sure as the calculated order and structure."}, "notes": ["These values belong to the calculated collinear order, which may well not be the real one, and another order would have others.", "The values leave out spin–orbit coupling.", "The remaining notes are on the crystal's structure and ground state.", "r²SCAN can give a metal moments that are too large, or that the real one lacks, and can choose the wrong order.", "r²SCAN's large moments on Mn made several metals' volumes over 5% too large in our tests."], "caution": "The crystal's structure or ground state is in some doubt; see the notes after the results.", "structure": {"cell": {"a": 4.675, "c": 5.625}, "sites": [["Mn", "2a", 0, 0, 0], ["Mn", "2c", "1/3", "2/3", 0.25], ["Sn", "2d", "1/3", "2/3", 0.75]], "relaxed_in": "r²SCAN", "starting_structure": "a calculated one from the Alexandria database"}, "values": {"is_altermagnet": false, "largest_spin_moment_within_a_sphere_μB": 4.04, "best_other_order_less_best_altermagnet_meV_per_magnetic_atom": -158}, "ground_state": {"method": "r²SCAN", "program": "dft", "energy_above_hull_meV_per_atom": 45, "magnetic_order": "antiferromagnetic"}, "notes_on_the_results": {"notes": ["In the calculated order, spins are parallel out to 2.81 Å, and opposed in 2/3 of the Mn1–Mn2 pairs at 3.04 Å and in 2/3 of the Mn2–Mn2 pairs at 3.90 Å. An element's sites are numbered as they come in the structure. The real crystal's pattern can be another.", "It isn't an altermagnet, since a translation takes one spin's atoms to the other's, which makes the two spins' bands the same at every k-point. Of the orders that were searched, the best altermagnet lies 158 meV per Mn higher. That compares the best order of each sort on the structure and k-points of the search's rougher runs, and so leaves out what each gains by relaxing.", "The remaining notes are on the crystal's structure and ground state.", "In its magnetic order, a distortion shifts atoms by up to 0.02 Å, which is averaged out in the structure that is given."]}}